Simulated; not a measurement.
{"material": "W(110) on Pd₂Si(0001) (Fe₂P structure)", "family": "metal films on silicides and a germanide", "design": {"metal": "W(110)", "substrate": "Pd2Si(0001)"}, "interface": "W(110) on Pd₂Si(0001) (Fe₂P structure)", "metal_structure": "bcc", "model": "A clean film on a clean face, at 0 K. It is strained to a common cell with at least six of its atoms to a layer, and never to a smaller one or a multiple of that, even where the two lattices match, so it usually meets the face at many different sites. The work of adhesion is the work to part them, or twice the metal's surface energy if that is less. The contact angle follows from it by the Young–Dupré equation.", "method": "r²SCAN+rVV10 with PAW at 450 eV, in the DFT code. The learned potential PET-MAD searched for the face's reconstruction and the film's placing, and DFT relaxed the lowest that it found, with the ceramic's lower half held and the film's outer layers rigid. There is no dipole correction. Each material's crystal and surface energy, and an insulator's band edges, were calculated once beforehand, and aren't among this design's timed runs.", "check_against_measurements": {"summary": "No measurement of wetting was found for these crystals, so the values are unchecked. On insulating oxides and halides, the same method's changes were 0.73 J/m² off, against 0.84 for predicting none.", "properties": {}}, "known_limit": "The work to part is the strained film's, while the metal's surface energy is the unstrained one. The contact angle, the cap on the work of adhesion and any interface energy therefore mix the two, and may be biased where the strain changes the film's area by over 5%, as it does in this cell. The size of that bias wasn't calculated.", "work_of_adhesion_J_per_m2": 3.87, "work_to_part_J_per_m2": 3.87, "work_to_part_before_sides_relax_J_per_m2": 4.51, "work_to_part_by_PET_MAD_J_per_m2": 3.34, "contact_angle_degrees": 91, "metal_surface_energy_J_per_m2": 3.91, "ceramic_surface_energy_mean_of_both_faces_J_per_m2": 1.91, "first_layer_above_highest_ceramic_atom_angstrom": 1.9, "first_layer_to_nearest_ceramic_atom": {"W–Pd": {"least_angstrom": 2.59, "mean_angstrom": 2.76}, "W–Si": {"least_angstrom": 2.52, "mean_angstrom": 3.15}}, "in_the_top_angstrom_of_a_cell_of_the_bare_face": "1 Si and 3 Pd", "area_angstrom2": 72.3, "film_principal_strains": [-0.0042, -0.0661], "angle_as_laid_between_film_shortest_in_plane_bond_and_face_shortest_repeat_degrees": 10.9, "k_mesh": [4, 2, 1], "crystals": ["Pd₂Si is indexed in P-62m, with a = 6.460 Å, c = 3.479 Å, as DFT relaxed it. It started from the Crystallography Open Database's entry 9017376, which PET-MAD relaxed first."], "structure_relaxed_by_PET_MAD": {"cell_angstrom": [[-3.23, 5.595, 0.0], [-9.69, -5.595, 0.0], [0.0, 0.0, 28.916]], "elements": ["Pd", "Pd", "Pd", "Pd", "Pd", "Pd", "Si", "Si", "Si", "Si", "Pd", "Pd", "Pd", "Pd", "Pd", "Pd", "Si", "Si", "Pd", "Pd", "Pd", "Pd", "Pd", "Pd", "Si", "Si", "Si", "Si", "Pd", "Pd", "Pd", "Pd", "Pd", "Pd", "Si", "Si", "Pd", "Pd", "Pd", "Pd", "Pd", "Pd", "Si", "Si", "Si", "Si", "Pd", "Pd", "Pd", "Pd", "Pd", "Pd", "Si", "Si", "W", "W", "W", "W", "W", "W", "W", "W", "W", "W", "W", "W", "W", "W", "W", "W", "W", "W", "W", "W", "W", "W", "W", "W", "W", "W", "W", "W", "W", "W", "W", "W", "W", "W", "W", "W", "W", "W", "W", "W", "W", "W", "W", "W"], "positions_angstrom": [[-1.777, 0.001, 5.5], [-8.237, 0.001, 5.5], [-5.573, 1.537, 5.502], [-8.803, -4.058, 5.502], [-2.344, 4.056, 5.5], [-5.574, -1.539, 5.5], [-6.461, 3.729, 5.772], [-9.691, -1.866, 5.772], [-3.232, 1.864, 5.774], [-6.462, -3.73, 5.774], [-3.946, -0.002, 7.216], [-10.407, -0.002, 7.216], [-4.488, 3.417, 7.216], [-7.719, -2.178, 7.216], [-1.259, 2.177, 7.217], [-7.719, 2.177, 7.217], [-3.231, 5.594, 7.144], [-6.461, -0.001, 7.144], [-1.71, -0.0, 8.963], [-8.17, 0.0, 8.963], [-5.605, 1.481, 8.963], [-8.835, -4.114, 8.963], [-2.375, 4.114, 8.963], [-5.605, -1.481, 8.963], [-3.23, -1.865, 8.963], [-9.69, -1.865, 8.963], [-3.23, 1.865, 8.963], [-6.46, -3.73, 8.963], [-3.942, 0.064, 10.75], [-10.346, -0.08, 10.749], [-4.557, 3.374, 10.71], [-7.82, -2.145, 10.772], [-1.212, 2.251, 10.714], [-7.66, 2.178, 10.723], [0.014, 0.052, 10.709], [-6.517, 0.007, 10.809], [-1.675, 0.055, 12.406], [-8.147, -0.043, 12.785], [-5.688, 1.42, 12.622], [-8.806, -4.073, 12.564], [-12.154, -1.47, 12.354], [-5.577, -1.555, 12.407], [-6.367, 3.749, 12.376], [-9.742, -1.867, 12.521], [-3.337, 1.898, 12.427], [-6.412, -3.818, 12.13], [-3.774, 0.173, 14.214], [-10.62, -0.558, 14.379], [-4.385, 3.554, 14.272], [-6.728, -3.377, 14.419], [-1.644, 2.168, 14.266], [-7.164, 2.918, 14.491], [-3.281, 5.82, 14.353], [-6.134, -0.874, 14.572], [-2.393, -2.228, 16.652], [-4.467, -0.693, 16.668], [-5.338, -3.217, 16.705], [-6.508, 0.84, 16.54], [-7.413, -1.692, 16.642], [-8.285, -4.26, 16.552], [-9.39, -0.134, 16.641], [-10.26, -2.695, 16.612], [-11.216, -5.296, 16.495], [-12.381, -1.22, 16.52], [-3.573, 1.855, 16.545], [-0.918, -1.704, 18.87], [-2.971, -0.168, 18.869], [-3.858, -2.723, 18.914], [-5.033, 1.352, 18.882], [-5.919, -1.184, 18.911], [-6.817, -3.742, 18.896], [-7.97, 0.335, 18.902], [-8.867, -2.218, 18.893], [-9.739, -4.769, 18.85], [-10.915, -0.684, 18.867], [-11.79, -3.232, 18.831], [-2.397, -2.211, 21.181], [-4.452, -0.685, 21.181], [-5.333, -3.228, 21.181], [-6.508, 0.841, 21.181], [-7.389, -1.702, 21.181], [-8.27, -4.245, 21.181], [-9.444, -0.176, 21.181], [-10.325, -2.72, 21.181], [-11.206, -5.263, 21.181], [-12.381, -1.194, 21.181], [-3.572, 1.858, 21.181], [-0.929, -1.702, 23.416], [-2.984, -0.176, 23.416], [-3.865, -2.72, 23.416], [-5.04, 1.349, 23.416], [-5.921, -1.194, 23.416], [-6.802, -3.737, 23.416], [-7.976, 0.332, 23.416], [-8.857, -2.211, 23.416], [-9.738, -4.754, 23.416], [-10.913, -0.685, 23.416], [-11.794, -3.228, 23.416]]}, "structure_relaxed_by_DFT": {"cell_angstrom": [[-3.23, 5.595, 0.0], [-9.69, -5.595, 0.0], [0.0, 0.0, 28.916]], "elements": ["Pd", "Pd", "Pd", "Pd", "Pd", "Pd", "Si", "Si", "Si", "Si", "Pd", "Pd", "Pd", "Pd", "Pd", "Pd", "Si", "Si", "Pd", "Pd", "Pd", "Pd", "Pd", "Pd", "Si", "Si", "Si", "Si", "Pd", "Pd", "Pd", "Pd", "Pd", "Pd", "Si", "Si", "Pd", "Pd", "Pd", "Pd", "Pd", "Pd", "Si", "Si", "Si", "Si", "Pd", "Pd", "Pd", "Pd", "Pd", "Pd", "Si", "Si", "W", "W", "W", "W", "W", "W", "W", "W", "W", "W", "W", "W", "W", "W", "W", "W", "W", "W", "W", "W", "W", "W", "W", "W", "W", "W", "W", "W", "W", "W", "W", "W", "W", "W", "W", "W", "W", "W", "W", "W", "W", "W", "W", "W"], "positions_angstrom": [[-1.777, 0.001, 5.5], [-8.237, 0.001, 5.5], [-5.573, 1.537, 5.502], [-8.803, -4.058, 5.502], [-2.344, 4.056, 5.5], [-5.574, -1.539, 5.5], [-6.461, 3.729, 5.772], [-9.691, -1.866, 5.772], [-3.232, 1.864, 5.774], [-6.462, -3.73, 5.774], [-3.946, -0.002, 7.216], [-10.407, -0.002, 7.216], [-4.488, 3.417, 7.216], [-7.719, -2.178, 7.216], [-1.259, 2.177, 7.217], [-7.719, 2.177, 7.217], [-3.231, 5.594, 7.144], [-6.461, -0.001, 7.144], [-1.71, 0.0, 8.963], [-8.17, 0.0, 8.963], [-5.605, 1.481, 8.963], [-8.835, -4.114, 8.963], [-2.375, 4.114, 8.963], [-5.605, -1.481, 8.963], [-3.23, -1.865, 8.963], [-9.69, -1.865, 8.963], [-3.23, 1.865, 8.963], [-6.46, -3.73, 8.963], [-3.956, 0.043, 10.72], [-10.358, -0.079, 10.709], [-4.528, 3.391, 10.668], [-7.858, -2.131, 10.77], [-1.206, 2.236, 10.7], [-7.71, 2.177, 10.688], [-0.01, 0.048, 10.71], [-6.54, 0.012, 10.797], [-1.722, 0.005, 12.426], [-8.191, 0.019, 12.752], [-5.692, 1.46, 12.527], [-8.823, -4.096, 12.55], [-12.132, -1.465, 12.318], [-5.617, -1.535, 12.394], [-6.414, 3.729, 12.229], [-9.724, -1.87, 12.556], [-3.305, 1.901, 12.335], [-6.453, -3.808, 12.065], [-3.847, 0.349, 14.222], [-10.63, -0.572, 14.366], [-4.252, 3.403, 14.247], [-6.678, -3.432, 14.366], [-1.548, 2.161, 14.207], [-7.078, 3.029, 14.421], [-3.286, 5.738, 14.314], [-5.935, -1.028, 14.632], [-2.336, -2.239, 16.607], [-4.369, -0.707, 16.648], [-5.269, -3.219, 16.603], [-6.457, 0.838, 16.441], [-7.366, -1.704, 16.598], [-8.218, -4.262, 16.489], [-9.335, -0.134, 16.566], [-10.204, -2.679, 16.526], [-11.184, -5.272, 16.463], [-12.357, -1.22, 16.469], [-3.531, 1.851, 16.462], [-0.861, -1.704, 18.819], [-2.919, -0.166, 18.821], [-3.806, -2.725, 18.856], [-4.985, 1.353, 18.807], [-5.872, -1.19, 18.833], [-6.764, -3.743, 18.827], [-7.914, 0.348, 18.826], [-8.81, -2.214, 18.826], [-9.687, -4.763, 18.783], [-10.854, -0.679, 18.793], [-11.733, -3.228, 18.765], [-2.346, -2.21, 21.113], [-4.401, -0.684, 21.113], [-5.282, -3.227, 21.113], [-6.457, 0.842, 21.113], [-7.338, -1.701, 21.113], [-8.219, -4.244, 21.113], [-9.393, -0.176, 21.113], [-10.274, -2.718, 21.113], [-11.155, -5.262, 21.113], [-12.33, -1.193, 21.113], [-3.52, 1.859, 21.113], [-0.877, -1.701, 23.348], [-2.933, -0.175, 23.348], [-3.814, -2.718, 23.348], [-4.988, 1.35, 23.348], [-5.869, -1.193, 23.348], [-6.75, -3.736, 23.348], [-7.925, 0.333, 23.348], [-8.806, -2.21, 23.348], [-9.687, -4.753, 23.348], [-10.861, -0.684, 23.348], [-11.742, -3.227, 23.348]]}, "notes_on_the_results": {"warnings": ["The ceramic's highest atom, from which the height is taken, is one Si that stands 0.46 Å higher than the top of the bare face. It needn't have risen alone.", "The ceramic itself would cleave for less than the work of adhesion, at 3.82 J/m²."]}, "run_times": ["search of a film's placings with PET-MAD (98 atoms): 72 s on 16 vCPUs (AMD EPYC).", "r²SCAN+rVV10 relaxation of a slab, 5 runs (44 to 98 atoms): 35 to 564 s each on 16 vCPUs (AMD EPYC, Intel Xeon)."]}